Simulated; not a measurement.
{"step": "Mo(CH3)F5* → MoF5* + CH3*", "face": "Mo(111)", "about": "Part of a network of reactions for the thermal atomic layer deposition of Mo on itself. The slab was cut from the crystal at rev-vdW-DF2's lattice (a = 3.149 Å), and is 9.7 Å thick, with its lowest 50% of atoms held. In rev-vdW-DF2 its surface energy is 8% above that of the lowest face that was tried, (110). In rev-vdW-DF2's tests of this slab with Cl, CO and an adatom, a finer k-mesh than the energies' moved an energy of adsorption by up to 0.03 eV (1.5%), a wider cell (where the site was the same) by 0.010 eV (0.6%), and more held layers by 0.06 eV (3.7%), where the percentages are of those energies' mean size.", "method": "Plane-wave PAW DFT in our DFT code. rev-vdW-DF2 made the structures and vibrations, from starts that learned potentials proposed, and r²SCAN+rVV10, optB88-vdW and RPBE are single points on those structures. optB88-vdW is close kin to rev-vdW-DF2, so their agreement shows little, and RPBE has no dispersion, so it binds large fragments too weakly. A star marks what is adsorbed. Each fragment is alone in its cell on a clean face, where a film that grows is crowded and rough. Energies are electronic, with no zero-point energy unless they say so. The slab is Mo84, with its lowest 42 atoms held, in a cell of 1.20 nm² by 27.5 Å, with a dipole correction. Its k-mesh is 2×2 shifted for structures and 3×3 shifted for energies, which are extrapolated from a Gaussian smearing of 0.2 eV. Each energy had a search for lower electronic states. rev-vdW-DF2's also tested for a magnet, and the other methods have spin only where it found one. Wavenumbers are with the slab held still, so by the reduced mass the stretch of a bond to one of its atoms is too low, by up to about half where that atom is much the lighter. Reactants and products are each at their lowest found, and apart, from runs that aren't among those timed here. For a metal complex that any cycle doses, a whole silane, H2, O2, O3 and N2O, that is only among the forms in which it lands from the gas. Atoms count as bonded within 1.22 times the sum of their covalent radii plus 0.1 Å, and hollows of different stacking aren't told apart.", "search": "The learned potential PET-MAD began 36 scans and 80 guesses with the bonds half made, and refined the lowest, which it also tried at 24 other places. Another learned potential climbed from 32 copies of the lowest tops. DFT tried 2 of the lowest paths, and a lower one may exist. Moves between sites and conformers are taken to be faster than the step. One calculator jumped between all these structures, which is the likely cause of any warning on its trajectory's energy.", "known_errors": ["Against 15 barriers of small molecules on Ru, Rh, Ir and NiAl, derived from measurements (three are those of functionals that match molecular beams, one of them RPBE), the mean absolute error was 0.41 eV (46% of the mean size) in rev-vdW-DF2, 0.50 (55%) in r²SCAN+rVV10, 0.35 (39%) in optB88-vdW and 0.16 (18%) in RPBE. On average rev-vdW-DF2 put the 7 from the gas 0.56 eV (77%) too low, the 5 splittings on the surface 0.29 eV (31%) too low and the 3 recombinations 0.28 eV (22%) too high. In rev-vdW-DF2, 29 differences between them of over 0.2 eV (0.87 on average) were 58% off, and 86% had the right sign. So rev-vdW-DF2 missed our pass mark (0.2 eV and 25%, with differences under 50% off and 85% right in sign). RPBE met it. Trends between faces are barely tested. No measured case had a halogen, a precursor or a large ligand, or was on Mo or a silicide.", "In all 26 whole reactions that were checked against tabulated enthalpies (of metal halides, carbonyls and RuO₄), all four methods put the way from the gaseous precursor to the film too far uphill, by a mean 1.6 to 1.9 eV a molecule (47% to 57% of the mean size). Their spread doesn't show this error, and how it's shared among the steps is unknown.", "A random 162 steps were searched again on PET-MAD alone, about three times as hard and from another seed. In rev-vdW-DF2 its top was over 0.1 eV lower (about 14% of a typical barrier) in 24, and that much higher in 11. Only 10 of the lower ones were converged saddles that lead to the products, and those were at most 0.5 eV lower.", "As a test of the program alone, VASP made r²SCAN+rVV10 single points on the same structures for 1099 steps of smaller fragments without spin. Its barriers differed from our DFT code's by a mean 0.004 eV (0.6% of their mean size), and by at most 0.03."], "outcome": "On the lowest proposed path DFT couldn't converge this step's saddle, so the barrier is only an estimate, which may be too high or too low. The top is no stationary point: DFT relaxed it with its reacting coordinates held where PET-MAD's path was highest, and with springs on any other bond within the adsorbate that was about to part. Its distances from the slab were held too, as a first relaxation slid away from that point or was otherwise unsound. ", "reaction_energy_eV": {"rev-vdW-DF2": -0.99, "r²SCAN+rVV10": -1.02, "optB88-vdW": -0.88, "RPBE": -1.02, "range": "0.14 eV, 14% of their mean size (0.14 eV without RPBE)", "signs": "agree"}, "in_rev-vdW-DF2": {"apart": {"Mo(CH3)F5*": "Mo to 5 Mo; F to 2 Mo (×2); F to 1 Mo (×3)", "MoF5*": "Mo to 7 Mo; F to 2 Mo (×2); F to 1 Mo (×2)", "CH3*": "C to 3 Mo"}, "at_the_top": {"bonds_to_the_slab_Å": {"Mo1–Mo(s)": [2.61, 2.68, 2.9], "C2–Mo(s)": [2.27, 2.61], "H4–Mo(s)": [2.15], "F7–Mo(s)": [2.11], "F8–Mo(s)": [2.05], "F9–Mo(s)": [2.26], "F10–Mo(s)": [2.09]}, "own_bonds_Å": {"Mo1–C2": 2.58, "C2–H4": 1.15, "Mo1–F6": 1.91, "Mo1–F7": 2.04, "Mo1–F8": 2.22, "Mo1–F9": 2.0, "Mo1–F10": 2.11}, "bader_charge_e": -1.9, "bader_charges_e": {"Mo1": 1.8, "C2": -0.46, "F6": -0.6, "F7": -0.65, "F8": -0.67, "F9": -0.69, "F10": -0.66}, "work_function_eV": {"clean": 4.27, "with_it": 5.17}, "d_band_centre_of_the_bonded_atoms_when_clean_eV": -0.14, "largest_move_of_a_slab_atom_Å": 0.18, "wavenumbers_cm-1": "101i 63 84 96 118 158 160 173 192 214 247 260 288 312 335 350 374 390 410 453 477 527 605 619 1201 1310 1369 2415 2851 2954"}}, "run_times": ["a search for a fragment's poses with the learned potential PET-MAD (94 atoms): 1,050 s on 16 vCPUs (Intel Xeon).", "a search for a step's saddles with the learned potential PET-MAD (94 atoms): 4,590 s on 16 vCPUs (AMD EPYC).", "rev-vdW-DF2 search for a saddle and its ends in our DFT code, with the learned potential PET-MAD choosing the steps, 3 runs (94 atoms): 827 to 9,950 s each on 16 vCPUs (AMD EPYC, Intel Xeon).", "rev-vdW-DF2 relaxation of a slab in our DFT code (84 atoms): 71 s on 16 vCPUs (Intel Xeon).", "rev-vdW-DF2 single point on a slab in our DFT code, with a search for lower electronic states, 2 runs (84 atoms): 73 to 595 s each on 16 vCPUs (AMD EPYC, Intel Xeon).", "r²SCAN+rVV10 single point on a slab in our DFT code, with a search for lower electronic states, 2 runs (84 to 94 atoms): 220 to 881 s each on 16 vCPUs (AMD EPYC, Intel Xeon).", "optB88-vdW single point on a slab in our DFT code, with a search for lower electronic states, 2 runs (84 to 94 atoms): 70 to 259 s each on 16 vCPUs (AMD EPYC, Intel Xeon).", "RPBE single point on a slab in our DFT code, with a search for lower electronic states, 2 runs (84 to 94 atoms): 80 to 88 s each on 16 vCPUs (AMD EPYC).", "searches for saddles and their ends with a learned potential, and not DFT (94 atoms): 26 s on one shared H100.", "rev-vdW-DF2 relaxation of a held top in our DFT code, with the learned potential PET-MAD choosing the steps, 2 runs (94 atoms): 137 to 409 s each on 16 vCPUs (Intel Xeon).", "a run of our DFT code that needed more memory (94 atoms): 823 s on 16 vCPUs (AMD EPYC).", "rev-vdW-DF2 single point on a slab in our DFT code, with a search for lower electronic states (94 atoms): 2,085 s on 32 vCPUs (Intel Xeon).", "rev-vdW-DF2 force constants of an adsorbate by finite differences in our DFT code, 2 runs (94 atoms): 790 to 1,363 s each on 16 vCPUs (AMD EPYC, Intel Xeon)."]}